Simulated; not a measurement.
{"formula": "Ba2LuInSe5", "space_group": "Cmc2_1", "property": "phonon spectrum", "method": {"name": "harmonic phonons by finite displacements in r²SCAN+rVV10", "program": "The DFT code for the forces and phonopy 4.13 for the interpolation, with our own scripts for the force constants and sums", "known_error": "In our tests of r²SCAN on insulators without moments, the highest optical frequency at Γ, without any longitudinal shift, was typically 1.3% from the measured one (91 crystals) and the entropy at 298 K 1.2% (62), with nine in ten within about 6 and 4%, but one soft polar mode was 30% too low."}, "notes": ["The force constants are from frozen waves at 6 distinct wavevectors, on a superlattice that is at least 8 Å across.", "The LO–TO splitting is from Born charges and ε∞ found by perturbation theory with r²SCAN.", "The optical frequencies at Γ are without the shift of the longitudinal modes.", "On a superlattice under 10 Å across the displacements may be off by 5% or more, since it has few of the long waves on which they rest.", "The sums over the modes are given whether or not the crystal survives to each temperature, and leave out anharmonicity and thermal expansion.", "An instability between the calculated wavevectors could be missed, as could a weak one to a uniform strain.", "The Debye temperature is that of a Debye spectrum with the same mean frequency, and can lie far from the usual one, which rests on the sound waves.", "The dispersion's lines are in the reciprocal axes of the conventional cell, and run from Γ up to the wave that doubles the primitive cell. A point with * is interpolated, which is least sure for the lowest branches, and can make a real mode imaginary. At ζ = 0 the longitudinal modes have their shift for that direction. On a superlattice under 10 Å across, a low mode with * can be off by half or more, as one was in our test of HfVGe.", "Wavevectors q are in the reciprocal axes of the conventional cell. After ≡ comes the shortest equivalent one.", "The remaining notes are on the crystal's structure and ground state.", "The gap in r²SCAN+rVV10 is typically 20 to 30% too narrow, by our tests."], "structure": {"cell": {"a": 4.232, "b": 18.725, "c": 13.304}, "sites": [["Ba", "4a", 0, 0.1179, 0], ["Ba", "4a", 0, 0.1337, 0.3692], ["Lu", "4a", 0, 0.211, 0.664], ["In", "4a", 0, 0.4477, 0.2447], ["Se", "4a", 0, 0.052, 0.6304], ["Se", "4a", 0, 0.291, 0.0274], ["Se", "4a", 0, 0.3116, 0.31], ["Se", "4a", 0, 0.3547, 0.6816], ["Se", "4a", 0, 0.4949, 0.9159]], "relaxed_in": "r²SCAN+rVV10", "starting_structure": "a calculated one from the Open Quantum Materials Database"}, "values": {"has_imaginary_modes": false, "highest_frequency_cm-1": 252, "optical_frequencies_at_gamma_cm-1": [37, 42, 43, 47, 55, 57, 59, 60, 62, 63, 65, 66, 67, 71, 78, 78, 80, 88, 98, 103, 104, 104, 107, 108, 115, 116, 118, 119, 121, 122, 124, 134, 136, 138, 143, 143, 144, 153, 156, 160, 171, 173, 174, 175, 179, 183, 190, 202, 202, 240, 251], "highest_longitudinal_frequency_at_gamma_cm-1": 252, "frequencies_at_zone_boundary_cm-1": {"q = (0, 0, 1/2)": [23, 23, 28, 28, 39, 39, 52, 52, 55, 55, 60, 60, 63, 63, 68, 68, 74, 74, 80, 80, 92, 92, 105, 105, 110, 110, 111, 111, 112, 112, 122, 122, 123, 123, 137, 137, 143, 143, 146, 146, 156, 156, 169, 169, 174, 174, 177, 177, 190, 190, 202, 202, 250, 250], "q = (1, 0, 0) ≡ (0, 1, 0)": [23, 33, 35, 36, 38, 39, 48, 48, 57, 57, 59, 59, 62, 66, 67, 69, 72, 78, 82, 82, 88, 93, 101, 105, 105, 108, 108, 111, 112, 116, 119, 124, 124, 127, 134, 137, 139, 143, 143, 150, 156, 163, 163, 167, 176, 178, 180, 186, 189, 202, 202, 203, 240, 252], "q = (1, 0, 1/2) ≡ (0, 1, 1/2)": [32, 32, 37, 37, 38, 38, 47, 47, 53, 53, 63, 63, 63, 63, 72, 72, 75, 75, 78, 78, 88, 88, 105, 105, 105, 105, 111, 111, 112, 112, 122, 122, 123, 123, 138, 138, 143, 143, 146, 146, 159, 159, 165, 165, 176, 176, 183, 183, 194, 194, 202, 202, 248, 248], "q = (1/2, 1/2, 0)": [53, 54, 57, 58, 60, 61, 63, 66, 67, 70, 72, 73, 74, 76, 78, 82, 88, 91, 93, 95, 100, 100, 102, 102, 112, 114, 115, 120, 123, 127, 128, 130, 130, 133, 135, 136, 139, 140, 143, 148, 156, 157, 159, 162, 169, 171, 177, 177, 191, 196, 199, 200, 237, 242], "q = (1/2, 1/2, 1/2)": [54, 54, 58, 58, 59, 59, 65, 65, 68, 68, 72, 72, 75, 75, 79, 79, 87, 87, 94, 94, 100, 100, 107, 107, 112, 112, 116, 116, 123, 123, 129, 129, 133, 133, 135, 135, 138, 138, 146, 146, 157, 157, 160, 160, 171, 171, 177, 177, 193, 193, 199, 199, 239, 239]}, "dispersion_cm-1": {"(ζ, 0, 0)": {"ζ = 0": [0, 0, 0, 37, 42, 43, 47, 55, 57, 59, 60, 62, 63, 65, 66, 67, 71, 78, 78, 79, 88, 98, 103, 104, 106, 107, 111, 115, 116, 118, 119, 121, 122, 131, 134, 136, 138, 143, 144, 153, 156, 160, 171, 173, 173, 175, 175, 179, 183, 190, 202, 220, 240, 251], "ζ = 1/2*": [53, 55, 55, 58, 58, 61, 66, 68, 69, 70, 71, 72, 74, 75, 77, 80, 89, 91, 93, 94, 99, 101, 101, 102, 111, 113, 116, 120, 123, 126, 128, 129, 131, 133, 135, 137, 139, 139, 142, 148, 156, 157, 159, 161, 169, 171, 177, 177, 191, 196, 199, 200, 237, 242], "ζ = 1": [23, 33, 35, 36, 38, 39, 48, 48, 57, 57, 59, 59, 62, 66, 67, 69, 72, 78, 82, 82, 88, 93, 101, 105, 105, 108, 108, 111, 112, 116, 119, 124, 124, 127, 134, 137, 139, 143, 143, 150, 156, 163, 163, 167, 176, 178, 180, 186, 189, 202, 202, 203, 240, 252]}, "(0, ζ, 0)": {"ζ = 0": [0, 0, 0, 37, 42, 43, 47, 55, 57, 59, 61, 62, 63, 65, 66, 67, 72, 78, 79, 80, 88, 98, 103, 104, 104, 108, 109, 115, 116, 119, 120, 121, 122, 124, 136, 137, 138, 143, 144, 153, 155, 160, 163, 171, 175, 175, 179, 183, 185, 202, 202, 205, 240, 252], "ζ = 1/2*": [16, 18, 26, 35, 42, 43, 45, 52, 56, 56, 59, 62, 64, 65, 70, 71, 72, 77, 79, 84, 85, 97, 102, 104, 105, 108, 110, 112, 115, 116, 119, 123, 124, 124, 135, 137, 139, 143, 144, 151, 155, 161, 164, 168, 175, 178, 179, 185, 186, 202, 202, 204, 240, 252], "ζ = 1": [23, 33, 35, 36, 38, 39, 48, 48, 57, 57, 59, 59, 62, 66, 67, 69, 72, 78, 82, 82, 88, 93, 101, 105, 105, 108, 108, 111, 112, 116, 119, 124, 124, 127, 134, 137, 139, 143, 143, 150, 156, 163, 163, 167, 176, 178, 180, 186, 189, 202, 202, 203, 240, 252]}, "(0, 0, ζ)": {"ζ = 0": [0, 0, 0, 38, 42, 43, 47, 55, 57, 59, 60, 62, 63, 65, 66, 69, 71, 78, 79, 80, 88, 100, 103, 104, 104, 107, 108, 115, 116, 118, 119, 121, 124, 124, 134, 137, 143, 143, 144, 151, 155, 156, 169, 171, 173, 175, 175, 179, 188, 190, 202, 202, 249, 251], "ζ = 1/4*": [12, 15, 20, 33, 38, 47, 48, 54, 55, 56, 60, 62, 63, 64, 68, 69, 71, 78, 78, 80, 89, 96, 104, 104, 106, 108, 109, 114, 114, 116, 120, 122, 124, 124, 135, 137, 143, 144, 144, 149, 156, 156, 169, 170, 173, 174, 176, 178, 189, 190, 202, 202, 250, 251], "ζ = 1/2": [23, 23, 28, 28, 39, 39, 52, 52, 55, 55, 60, 60, 63, 63, 68, 68, 74, 74, 80, 80, 92, 92, 105, 105, 110, 110, 111, 111, 112, 112, 122, 122, 123, 123, 137, 137, 143, 143, 146, 146, 156, 156, 169, 169, 174, 174, 177, 177, 190, 190, 202, 202, 250, 250]}}, "density_of_states": {"bin_width_cm-1": 20, "percent_of_modes": [0, 3, 11, 15, 11, 13, 15, 10, 10, 4, 3, 1, 3]}, "mean_frequency_cm-1": 117, "mean_frequency_by_element_cm-1": {"Ba": 87, "Lu": 96, "In": 124, "Se": 132}, "debye_temperature_of_the_mean_frequency_K": 225, "widest_gap_cm-1": 17, "branch_groups": [{"branches": 52, "range_cm-1": [0, 220], "kinetic_energy_percent": {"Se": 56, "Ba": 23, "Lu": 12}}, {"branches": 2, "range_cm-1": [237, 252], "kinetic_energy_percent": {"Se": 52, "In": 47}}], "zero_point_energy_meV_per_atom": 21.8, "vibrational_free_energy_meV_per_atom": {"50 K": 21, "100 K": 14, "200 K": -13, "298 K": -51, "600 K": -213, "1000 K": -488}, "vibrational_entropy_J_per_K_mol_atoms": {"50 K": 6.8, "100 K": 17.7, "200 K": 32.7, "298 K": 42.2, "600 K": 59.4, "1000 K": 72.1}, "isochoric_heat_capacity_J_per_K_mol_atoms": {"50 K": 11.6, "100 K": 19.4, "200 K": 23.3, "298 K": 24.2, "600 K": 24.7, "1000 K": 24.9}, "isochoric_specific_heat_at_298_K_J_per_g_K": 0.227, "mean_on_site_force_constant_N_per_m": {"Ba": 70, "Lu": 115, "In": 142, "Se": 92}, "rms_displacement_along_one_axis_at_298_K_Å": {"Ba": 0.107, "Lu": 0.098, "In": 0.114, "Se": 0.105}, "rms_displacement_along_one_axis_at_0_K_Å": {"Ba": 0.04, "Lu": 0.036, "In": 0.042, "Se": 0.044}, "rms_displacement_by_axis_at_298_K_Å": {"Ba": {"a": 0.095, "b": 0.112, "c": 0.113}, "Lu": {"a": 0.092, "b": 0.101, "c": 0.1}, "In": {"a": 0.103, "b": 0.125, "c": 0.114}, "Se": {"a": 0.1, "b": 0.107, "c": 0.107}}}, "ground_state": {"method": "r²SCAN+rVV10", "program": "dft", "energy_above_hull_meV_per_atom": 0, "magnetic_order": "none"}, "notes_on_the_results": {"notes": ["The zone's boundary is listed only where a wave doubles the cell. The softest mode there has 40% of its kinetic energy on Se, 29% on Ba, 19% on Lu and 12% on In, and moves the atoms mostly along b."]}, "run_times": {"this_property": ["r²SCAN+rVV10 single point, 145 runs: from 16 s (18 atoms, 64 k-points) to 2.3 min (36 atoms, 32 k-points) on 16 vCPUs, summing to 2.7 h.", "r²SCAN DFPT permittivity and Born charges with their ground state (18 atoms, 40 k-points, further k-points of its own for the field's response): 2.2 min on 16 vCPUs (Intel Xeon).", "phonopy, phonon spectrum and thermal properties from given force constants (18 atoms): 4 s on 4 vCPUs (AMD EPYC).", "phonopy, phonon density of states from given force constants (18 atoms): 3 s on 4 vCPUs (AMD EPYC).", "phonopy, phonon dispersion from given force constants (18 atoms): 2 s on 4 vCPUs (AMD EPYC).", "Together these used 44 vCPU-hours."]}}